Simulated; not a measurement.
{"material": "amorphous Sc₀.₅Ta₀.₅O₁.₇₁N₀.₁₉ on 4H-SiC", "family": "amorphous insulators on GaN and silicon carbide", "design": {"channel": "4H-SiC", "host": "Sc", "guest": "Ta", "share": 0.5, "nitrogen": 0.1}, "what": "one cell of amorphous Sc₀.₅Ta₀.₅O₁.₇₁N₀.₁₉", "formula": "Sc17Ta17N6O59", "method": "Quenched from the melt with the learned potential PET-MAD, which also gave the vibrations, and relaxed with its cell in r²SCAN (our DFT code). The gap with vibrations is from one snapshot, so its difference from the gap at rest is noisy. A gap is at Γ. It passes over one filled level for every 20 anions, and up to as many empty ones that are spread over fewer than ten atoms. The optical permittivity is from r²SCAN in VASP.", "check_against_measurements": {"summary": "Barriers for holes were compared with 18 photoemission values from three groups, mostly of simple oxides on GaN. A change of insulator within one group's values was 0.63 eV off, against 1.03 eV for predicting no change, but among the metal oxides alone it was hardly better than predicting no change. Barriers for electrons failed the same check (1.6 eV off, no better than no change), and oxynitrides, the interface's own dipole and the other properties are unchecked.", "properties": {"barrier for holes": {"bar": "missed, with an error in a change of 0.63 eV, where 0.5 was allowed and predicting no change gives 1.03", "least_change_taken_as_resolved": "0.65 eV"}}, "failed": {"barrier for electrons": "an error in a change of 1.63 eV, against a bar of 0.50 and 1.60 for predicting no change"}}, "known_limit": "Against 12 measured cases on GaN and SiC, ten of this method's conduction edges were within about 0.8 eV, as often high as low. MgO's was about 3 eV too low, and that of an oxide of Al and Ti 1.5 eV too high. So a change in the barrier for electrons between insulators was no better than predicting none.", "caveats": ["By our own rule, a cell is partly crystallised if its cations' strongest Bragg peak is over half a perfect crystal's. Glassy ones have 0.15 to 0.4 of it, and some lie between.", "The hybrid's gaps of these glasses can miss those of real films by about 2 eV either way. Silica's is 9.9 eV against a measured 8.9 (Afanas'ev and Stesmans, 2000), and MgO's barriers on GaN are 2.3 eV for holes and 0.1 for electrons, against a measured 1.2 and 2.8 (Supardan and colleagues, 2019)."], "quench_ps": 14.1, "partly_crystallised": false, "density_g_cm3": 5.973, "optical_permittivity_zz": 4.419, "gap_ev": {"r2scan": 3.544, "hse06": 4.52, "dielectric_dependent_pbe0": 5.076, "dielectric_dependent_pbe0_with_vibrations": 4.812}, "cations": {"Sc": {"anions_around": 6.118, "median_bond_angstrom": 2.14}, "Ta": {"anions_around": 5.647, "median_bond_angstrom": 1.973}}, "largest_force_left_ev_angstrom": 0.026, "structure_from_learned_potential": {"lattice_angstrom": [[11.106, 0.0, 0.0], [0.0, 11.106, 0.0], [0.0, 0.0, 11.106]], "sites_fractional": [["O", 0.723, 0.5837, 0.8452], ["Sc", 0.9887, 0.091, 0.852], ["Sc", 0.2056, 0.6726, 0.7555], ["O", 0.2709, 0.5265, 0.6664], ["O", 0.0849, 0.8136, 0.3887], ["O", 0.8747, 0.1455, 0.979], ["O", 0.4242, 0.8484, 0.9055], ["Sc", 0.0735, 0.5308, 0.1542], ["O", 0.3747, 0.0028, 0.7407], ["O", 0.6107, 0.6278, 0.6205], ["Ta", 0.1312, 0.0066, 0.4089], ["O", 0.3132, 0.6044, 0.9136], ["O", 0.327, 0.3805, 0.4726], ["O", 0.8423, 0.7631, 0.9943], ["N", 0.7646, 0.2974, 0.2424], ["Ta", 0.1496, 0.3337, 0.4506], ["O", 0.9188, 0.9508, 0.7709], ["O", 0.4634, 0.32, 0.0555], ["Ta", 0.7763, 0.8979, 0.6893], ["O", 0.8077, 0.4455, 0.6787], ["O", 0.9457, 0.2377, 0.7576], ["Sc", 0.5611, 0.2756, 0.9137], ["O", 0.993, 0.633, 0.2994], ["O", 0.0904, 0.6875, 0.5867], ["Ta", 0.6856, 0.601, 0.4664], ["O", 0.4843, 0.3743, 0.2985], ["O", 0.1855, 0.9904, 0.5746], ["N", 0.4457, 0.5526, 0.1258], ["Ta", 0.8065, 0.2617, 0.6733], ["O", 0.2446, 0.8437, 0.0667], ["Sc", 0.9868, 0.7841, 0.8762], ["Ta", 0.7176, 0.6588, 0.9927], ["O", 0.9551, 0.4093, 0.0849], ["O", 0.4278, 0.7851, 0.2093], ["O", 0.5812, 0.9456, 0.6081], ["O", 0.6549, 0.8691, 0.8113], ["O", 0.054, 0.6986, 0.0641], ["Sc", 0.5778, 0.9521, 0.9743], ["O", 0.8538, 0.7486, 0.7137], ["O", 0.5605, 0.1018, 0.8757], ["O", 0.0382, 0.6221, 0.8098], ["Ta", 0.2504, 0.1081, 0.6759], ["Sc", 0.3488, 0.5086, 0.2965], ["O", 0.4858, 0.4387, 0.6253], ["O", 0.1976, 0.1656, 0.4077], ["Ta", 0.3836, 0.9467, 0.2245], ["Sc", 0.4787, 0.8518, 0.7308], ["O", 0.2202, 0.4393, 0.0846], ["Ta", 0.3181, 0.3668, 0.6792], ["Ta", 0.117, 0.624, 0.4308], ["O", 0.9316, 0.1376, 0.1866], ["Sc", 0.3826, 0.723, 0.0338], ["O", 0.0063, 0.2893, 0.3662], ["O", 0.7765, 0.8869, 0.5106], ["Ta", 0.8484, 0.2835, 0.0904], ["Ta", 0.8623, 0.197, 0.3486], ["O", 0.7505, 0.0565, 0.3364], ["N", 0.6418, 0.2956, 0.7377], ["O", 0.287, 0.626, 0.4364], ["O", 0.7266, 0.973, 0.0758], ["Ta", 0.3599, 0.4572, 0.9993], ["Sc", 0.412, 0.6052, 0.562], ["O", 0.9429, 0.873, 0.2145], ["Ta", 0.8886, 0.9922, 0.1011], ["N", 0.4937, 0.9788, 0.3513], ["Sc", 0.5697, 0.6766, 0.2241], ["O", 0.8237, 0.2458, 0.5084], ["Ta", 0.6292, 0.0087, 0.4447], ["Sc", 0.5949, 0.3966, 0.16], ["O", 0.752, 0.0884, 0.6829], ["Sc", 0.8836, 0.7832, 0.3774], ["Sc", 0.9435, 0.5911, 0.6603], ["Sc", 0.2655, 0.9434, 0.9107], ["N", 0.211, 0.959, 0.2598], ["O", 0.5323, 0.4641, 0.8702], ["O", 0.1691, 0.4577, 0.3204], ["O", 0.7159, 0.7149, 0.3289], ["Sc", 0.5614, 0.1154, 0.694], ["O", 0.5868, 0.163, 0.5015], ["O", 0.586, 0.7546, 0.0396], ["Ta", 0.6322, 0.4734, 0.7347], ["O", 0.332, 0.3483, 0.8466], ["N", 0.1797, 0.2703, 0.6294], ["O", 0.0109, 0.9526, 0.9902], ["O", 0.1613, 0.8326, 0.8283], ["Sc", 0.5153, 0.3293, 0.4645], ["O", 0.515, 0.6101, 0.3912], ["O", 0.9739, 0.0497, 0.4059], ["O", 0.699, 0.5588, 0.129], ["O", 0.2124, 0.6628, 0.231], ["O", 0.1743, 0.0933, 0.8281], ["O", 0.7048, 0.3285, 0.0098], ["O", 0.3679, 0.7381, 0.6654], ["Ta", 0.1193, 0.7961, 0.1887], ["O", 0.6718, 0.4383, 0.4562], ["O", 0.4372, 0.0159, 0.0816], ["O", 0.8499, 0.6387, 0.4988], ["O", 0.0619, 0.4755, 0.5205], ["O", 0.4026, 0.2058, 0.6471]]}, "structure_after_r2scan": {"lattice_angstrom": [[10.944, -0.153, -0.11], [-0.153, 10.926, 0.263], [-0.11, 0.263, 11.328]], "sites_fractional": [["O", 0.6809, 0.5757, 0.8483], ["Sc", 0.9898, 0.1003, 0.8379], ["Sc", 0.206, 0.6623, 0.7541], ["O", 0.2785, 0.5243, 0.6593], ["O", 0.0564, 0.8069, 0.4326], ["O", 0.8858, 0.148, 0.9726], ["O", 0.4099, 0.8701, 0.9171], ["Sc", 0.0886, 0.5246, 0.1583], ["O", 0.3797, 0.0072, 0.715], ["O", 0.6197, 0.6337, 0.6056], ["Ta", 0.1259, 0.9732, 0.4315], ["O", 0.3097, 0.6031, 0.921], ["O", 0.3274, 0.3746, 0.4335], ["O", 0.8404, 0.7884, 0.9836], ["N", 0.7858, 0.3005, 0.2391], ["Ta", 0.1571, 0.3298, 0.46], ["O", 0.9129, 0.9493, 0.7771], ["O", 0.4755, 0.3212, 0.0449], ["Ta", 0.7675, 0.8919, 0.6998], ["O", 0.7985, 0.4562, 0.6668], ["O", 0.9453, 0.2543, 0.747], ["Sc", 0.5766, 0.2733, 0.911], ["O", 0.0293, 0.6577, 0.2791], ["O", 0.0972, 0.6679, 0.6014], ["Ta", 0.6955, 0.6069, 0.4589], ["O", 0.4992, 0.3738, 0.2861], ["O", 0.1744, 0.9548, 0.5936], ["N", 0.4569, 0.5514, 0.1171], ["Ta", 0.8059, 0.2666, 0.6589], ["O", 0.2444, 0.87, 0.0738], ["Sc", 0.9913, 0.7786, 0.8735], ["Ta", 0.703, 0.69, 0.969], ["O", 0.9764, 0.4037, 0.0773], ["O", 0.4354, 0.7871, 0.2106], ["O", 0.5887, 0.9426, 0.6319], ["O", 0.6534, 0.8345, 0.825], ["O", 0.0506, 0.705, 0.0479], ["Sc", 0.557, 0.9652, 0.0031], ["O", 0.8494, 0.7422, 0.7181], ["O", 0.5579, 0.0981, 0.8784], ["O", 0.0339, 0.6136, 0.8148], ["Ta", 0.2498, 0.1082, 0.6456], ["Sc", 0.3436, 0.5004, 0.2776], ["O", 0.4826, 0.445, 0.6067], ["O", 0.2117, 0.1407, 0.4667], ["Ta", 0.3851, 0.9403, 0.247], ["Sc", 0.4703, 0.8519, 0.7497], ["O", 0.242, 0.4228, 0.1212], ["Ta", 0.3225, 0.3709, 0.7169], ["Ta", 0.1029, 0.6177, 0.4388], ["O", 0.9277, 0.1255, 0.1833], ["Sc", 0.3653, 0.7239, 0.0452], ["O", 0.0327, 0.2576, 0.3623], ["O", 0.7674, 0.887, 0.5239], ["Ta", 0.8613, 0.2806, 0.0882], ["Ta", 0.8703, 0.1866, 0.3455], ["O", 0.7399, 0.0557, 0.3473], ["N", 0.6464, 0.2963, 0.7352], ["O", 0.2714, 0.6407, 0.4278], ["O", 0.727, 0.9795, 0.077], ["Ta", 0.3588, 0.4505, 0.0047], ["Sc", 0.4099, 0.6168, 0.5473], ["O", 0.9542, 0.8774, 0.2057], ["Ta", 0.8944, 0.9888, 0.0813], ["N", 0.4866, 0.9545, 0.3837], ["Sc", 0.5809, 0.6805, 0.2153], ["O", 0.8327, 0.2432, 0.4978], ["Ta", 0.625, 0.0077, 0.4637], ["Sc", 0.6051, 0.4051, 0.1499], ["O", 0.7536, 0.0924, 0.6847], ["Sc", 0.8778, 0.8277, 0.3861], ["Sc", 0.9397, 0.5928, 0.6649], ["Sc", 0.243, 0.9521, 0.9068], ["N", 0.2121, 0.9331, 0.2896], ["O", 0.4881, 0.4304, 0.8312], ["O", 0.1522, 0.4701, 0.3262], ["O", 0.7223, 0.7292, 0.3246], ["Sc", 0.5539, 0.1187, 0.6981], ["O", 0.5743, 0.1642, 0.5079], ["O", 0.5768, 0.7705, 0.0418], ["Ta", 0.6227, 0.4755, 0.7194], ["O", 0.2724, 0.3529, 0.8732], ["N", 0.1872, 0.2848, 0.6333], ["O", 0.0319, 0.9626, 0.9791], ["O", 0.1665, 0.8212, 0.828], ["Sc", 0.5159, 0.3381, 0.4539], ["O", 0.519, 0.6098, 0.3832], ["O", 0.9651, 0.0214, 0.4072], ["O", 0.7043, 0.5818, 0.106], ["O", 0.2362, 0.6576, 0.1814], ["O", 0.1695, 0.0915, 0.7966], ["O", 0.7162, 0.3333, 0.0091], ["O", 0.3761, 0.7324, 0.6692], ["Ta", 0.1166, 0.7918, 0.1716], ["O", 0.6826, 0.4419, 0.4476], ["O", 0.4485, 0.036, 0.1204], ["O", 0.8674, 0.6484, 0.4868], ["O", 0.0524, 0.4604, 0.518], ["O", 0.4032, 0.2227, 0.6681]]}, "run_times": ["r²SCAN and HSE06 on the channel's crystal in our DFT code (8 atoms): 8 s on 16 vCPUs (Intel Xeon).", "melt, quench and vibrations of the glass with PET-MAD, 6 runs (99 atoms): 1,818 to 2,136 s each on 4 vCPUs (AMD EPYC).", "r²SCAN relaxation of the glass in our DFT code, 6 runs (99 atoms): 211 to 496 s each on 16 vCPUs (Intel Xeon).", "levels of the glass in our DFT code, once with HSE06 and twice with dielectric-dependent PBE0, 6 runs (99 atoms): 332 to 553 s each on 16 vCPUs (Intel Xeon).", "melt and quench of the insulator on the channel with PET-MAD, 10 runs (278 atoms): 973 to 2,416 s each on 16 vCPUs (AMD EPYC, Intel Xeon).", "r²SCAN relaxation of the stack in our DFT code, 10 runs (374 atoms): 226 to 627 s each on 16 vCPUs (Intel Xeon)."]}